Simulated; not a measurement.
{"formula": "LiCr2AsO6", "space_group": "R3", "property": "refractive index and optical absorption", "method": {"name": "r²SCAN+U by independent particles, moved to HSE06's gap, without excitons, local fields, phonons or spin–orbit coupling", "program": "dft", "known_error": "We have no test on magnets, and in our tests on 54 other crystals with direct gaps over 1.2 eV, it missed the refractive index measured below the gap by 3% on average."}, "notes": ["In a magnet one shift for all transitions is crude, and those within an ion's own shell, which colour many such crystals, are missing.", "The onsets share the error of HSE06's gap. In our tests on 44 magnetic insulators of 3d metals, HSE06 missed the measured gap, mostly an edge of absorption, by 0.7 eV on average, and was usually too wide.", "Coordinates of k are in the reciprocal axes of the conventional cell.", "The remaining notes are on the crystal's structure and ground state.", "In our tests on oxides, the gap in r²SCAN with a U missed measured ones by 0.5 eV on average, and was about as often too wide as too narrow.", "r²SCAN+U can choose the wrong magnetic order, or give one to a crystal that really has none."], "values": {"refractive_index_at_long_wavelengths": 2.05, "electronic_permittivity": 4.21, "refractive_index_at_589_nm": 2.1, "birefringence_at_long_wavelengths": 0.005, "birefringence_at_589_nm": 0.009, "abbe_number": 31, "onset_of_direct_absorption_at_1_per_μm_eV": 4.35, "onset_above_band_gap_eV": 0.12, "onset_of_direct_absorption_at_10_per_μm_eV": 4.52, "direct_absorption_at_589_nm_per_μm": 0, "efficiency_of_an_ideal_solar_cell_0.5_μm_thick_by_direct_absorption_percent": 0.0}, "structure": {"cell": {"a": 4.936, "c": 13.543}, "sites": [["Li", "3a", 0, 0, 0], ["Cr", "3a", 0, 0, 0.2145], ["Cr", "3a", 0, 0, 0.7202], ["As", "3a", 0, 0, 0.5247], ["O", "9b", 0.0233, 0.3371, 0.1258], ["O", "9b", 0.0502, 0.6772, 0.282]], "relaxed_in": "r²SCAN+U (U = 1 eV on Cr)", "starting_structure": "a calculated one from the Alexandria database"}, "ground_state": {"method": "r²SCAN+U", "program": "dft", "energy_above_hull_meV_per_atom": 29, "magnetic_order": "ferromagnetic"}, "notes_on_the_results": {"notes": ["Every transition is moved up by 1.49 eV, which makes the least direct gap 4.29 eV, as in HSE06. The band gap in HSE06 is 4.23 eV, and without phonons nothing is absorbed between the two.", "The transition across r²SCAN+U's least direct gap, at the zone-boundary point k = (0, 0.5, 1), is weak: its Kane energy 2|p|²/m is 0.04 eV, as a mean over polarisations (0.05 across c and 0.01 along c). The first transition at that point whose mean Kane energy is 1 eV or more lies 2.84 eV higher.", "Up to 11 eV, the mean ε₂, smoothed by 0.1 eV, has peaks of 1.7 at 4.8 eV, 1.9 at 5.6 eV and 6.2 at 7.7 eV."]}, "run_times": {"this_property": ["HSE06 single point with band energies (10 atoms, 81 k-points, bands at 7 k-points, spin-polarised): 34 s on 16 vCPUs (Intel Xeon).", "r²SCAN+U single point with independent-particle optics (10 atoms, 432 k-points, 79 bands, k·p interpolation between the k-points, spin-polarised): 2.8 min on 4 vCPUs (Intel Xeon).", "r²SCAN+U single point with independent-particle optics (10 atoms, 432 k-points, 1 k-point for the optics, 25 empty bands, spin-polarised): 2.4 min on 4 vCPUs (Intel Xeon).", "Together these used 30 vCPU-minutes."]}}